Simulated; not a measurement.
{"formula": "PtSb2", "space_group": "Pa-3", "property": "the elastic constants, and the bulk, shear and Young's moduli, in a hybrid", "method": {"name": "small strains in a hybrid, starting from the crystal as relaxed in B3LYP", "program": "dft", "run_in": "B3LYP", "as_run": ["The DFT code strained the relaxed crystal in B3LYP. Its stresses are corrected for a coarse k-mesh by runs of r²SCAN. r²SCAN has next to no gap there, so that correction is rough. With unscreened exchange a metal's shear constants may be further off."], "in_general": "The crystal is strained slightly along each independent direction, in the hybrid that relaxed it and its own magnetic order. Each cell's atoms are relaxed on a coarse k-mesh, and r²SCAN's change of stress on a fine one corrects for that, except in a magnetic or correlated insulator, or where a strain nearly closes r²SCAN's gap. The moduli are Hill's means at 0 K. The DFT code relaxes the crystal and each strained cell's atoms, and gives the stresses. Our own scripts combine them and fit the constants."}, "caution": "Some of these results are doubtful; see the notes after them.", "values": {"bulk_modulus_in_GPa": 97, "shear_modulus_in_GPa": 61, "Young's_modulus_in_GPa": 152}, "structure": {"cell": {"a": 6.599}, "sites": [["Pt", "4a", 0, 0, 0], ["Sb", "8c", 0.3765, 0.3765, 0.3765]], "relaxed_in": "B3LYP", "starting_structure": "a measured one from the Crystallography Open Database"}, "notes_on_the_results": {"notes": ["The DFT code strained the relaxed crystal in B3LYP. Its stresses are corrected for a coarse k-mesh by runs of r²SCAN. r²SCAN has next to no gap there, so that correction is rough. With unscreened exchange a metal's shear constants may be further off.", "Elastic constants in GPa (atoms relaxed under strains of about 2%): C₁₁ = 212, C₁₂ = 39.0, C₄₄ = 48.7.", "A polycrystal, by Hill's mean: bulk modulus 96.8 GPa, shear modulus 61.5 GPa, Young's modulus 152 GPa, Poisson's ratio 0.24.", "With 54 k-points on the coarse mesh in place of 32, the bulk and shear moduli are 98.8 and 63.4 GPa, and single strains' stiffnesses move by up to 5%.", "Held at the hybrid's lattice and not its own, and with its atoms relaxed, r²SCAN gives a bulk modulus of 93.1 GPa and a shear modulus of 63.3 GPa."], "on_the_method": {"caveats": ["With 54 k-points on the coarse mesh in place of 32, the bulk and shear moduli are 98.8 and 63.4 GPa, and single strains' stiffnesses move by up to 5%."]}}, "run_times": {"this_calculation": ["r²SCAN relaxation in a fixed cell for the elastic constants, 3 runs (12 atoms, 9×9×9 k-mesh): from 43 s (3 steps) to 3.1 min (5 steps) on 16 vCPUs, summing to 5.5 min.", "B3LYP relaxation in a fixed cell for the elastic constants, 2 runs (12 atoms, 32 k-points, 3 steps): 2.2 to 3.4 min each on 16 vCPUs.", "r²SCAN single point for the elastic constants, 4 runs (12 atoms): from 7 s (54 k-points) to 9 s (32 k-points) on 4 vCPUs (AMD EPYC), summing to 31 s.", "r²SCAN single point for the elastic constants, 2 runs (12 atoms, 9×9×9 k-mesh): 22 to 28 s each on 16 vCPUs (AMD EPYC).", "B3LYP single point for the elastic constants, 2 runs (12 atoms, 54 k-points): 2.0 to 3.7 min each on 16 vCPUs.", "Together these used 4.7 vCPU-hours."]}}